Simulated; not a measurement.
{"formula": "Fe2RuZnN", "space_group": "P4/mmm", "property": "Bader charges", "method": {"name": "r²SCAN, with Bader's analysis of the density", "program": "our DFT code", "known_error": "In our tests on over 100 crystals, our DFT code's and VASP's mean charges of an element differed by 0.01 e in the median, and by about 0.3 e at most, in perchlorates, where our DFT code's match a calculation with all the electrons."}, "notes": ["A Bader charge is not an oxidation state: in a salt it's usually smaller, and in an alloy it also counts how the atoms share the space.", "Our own script averages the atoms' charges, and gives any maximum of the density on a bond between two like atoms of a non-metal or metalloid to those atoms.", "Electrons between the atoms, as in an electride, count as an atom's unless the density has a maximum there.", "The remaining notes are on the crystal's structure and ground state.", "r²SCAN can give a metal moments that are too large, or that the real one lacks, and can choose the wrong order."], "structure": {"cell": {"a": 3.793, "c": 4.023}, "sites": [["Fe", "2e", 0, 0.5, 0.5], ["Ru", "1a", 0, 0, 0], ["Zn", "1c", 0.5, 0.5, 0], ["N", "1b", 0, 0, 0.5]], "relaxed_in": "r²SCAN", "starting_structure": "a calculated one from the Alexandria database"}, "values": {"mean_charges_e": {"Fe": 0.63, "Ru": -0.01, "Zn": 0.16, "N": -1.41}, "mean_basin_volumes_Å3": {"Fe": 10.8, "Ru": 15.6, "Zn": 12.7, "N": 7.9}}, "ground_state": {"method": "r²SCAN", "program": "our DFT code", "energy_above_hull_meV_per_atom": 86, "magnetic_order": "antiferromagnetic"}, "run_times": {"this_property": ["Our DFT code, r²SCAN single point with Bader charges (10 atoms, 768 k-points, spin-polarised): 61 s on 4 vCPUs (AMD EPYC)."]}}